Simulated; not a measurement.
{"formula": "Hf2TiZn3", "space_group": "P4/mmm", "property": "optical response and colour of a metal", "method": {"name": "r²SCAN", "program": "dft", "known_error": "In our tests on 21 metals, its reflectance near 633 nm missed the measured one by 4 percentage points in the median, but by 19 to 28 in copper, TiN and AuAl₂, and in an earlier test by 38 in VN."}, "notes": ["The spectrum is that of independent particles, without local fields or spin–orbit coupling. The free electrons' damping isn't calculated, but taken as 0.1 eV. The transitions between bands are smeared by 0.1 eV, and their lifetimes, which would smooth peaks and dips, are left out.", "A reflectance is a flat surface's at normal incidence, and the colour is that of its mirror reflection in daylight. They and ε are means over polarisations. The film is free-standing and has that mean ε, and the sunlight is AM1.5G. The sphere is far smaller than the wavelength, and a value for a range is a mean over photon energy.", "The lowest plasmon is taken as the first energy at which ε₁ rises through zero with an ε₂ under 2, or under 5 if that zero is sharp. The strongest peak of energy loss can lie far higher. Over 8 eV ε₁ often grazes zero, so the plasmon can be many eV wide, and another zero could have counted. Its energy hasn't been tested against measurement."], "structure": {"cell": {"a": 3.226, "c": 9.701}, "sites": [["Hf", "2g", 0, 0, 0.3272], ["Ti", "1a", 0, 0, 0], ["Zn", "1d", 0.5, 0.5, 0.5], ["Zn", "2h", 0.5, 0.5, 0.1512]], "relaxed_in": "r²SCAN", "starting_structure": "a calculated one from the Alexandria database"}, "values": {"unscreened_plasma_energy_of_free_electrons_eV": 2.2, "least_unscreened_plasma_energy_over_polarisations_eV": 2.08, "polarisation_of_plasmon_and_onset": "none, as they are those of the mean ε", "lowest_plasmon_eV": 15.87, "interband_onset_eV": null, "reflectance_percent": {"450 nm": 53, "550 nm": 54, "633 nm": 57, "650 nm": 58}, "permittivity_at_633_nm": {"ε1": 0.4, "ε2": 26}, "interband_ε2": {"0.5 eV": 45, "0.75 eV": 36, "1 eV": 30, "1.25 eV": 25, "1.5 eV": 33, "2 eV": 25, "3 eV": 13, "5 eV": 7.4}, "colour_CIELAB": {"L*": 79, "a*": 1, "b*": 2, "C*": 2}, "sunlight_absorbed_by_an_opaque_piece_percent": 44, "daylight_through_a_10_nm_film_percent": 21, "width_of_hyperbolic_range_eV": 0.0, "absorption_of_a_small_sphere_in_water_um2_per_um3": {"400 to 700 nm": 14, "700 to 1350 nm": 3.9}, "mean_interband_ε2_from_800_to_2500_nm": 32}, "ground_state": {"method": "r²SCAN", "program": "dft", "energy_above_hull_meV_per_atom": 21, "magnetic_order": "none"}, "notes_on_the_results": {"notes": ["The free electrons' plasma energy is 2.20 eV (2.3 across c and 2.1 along c). The mean ε₁ first rises through zero at 0.35 eV, but with an ε₂ of 66 that is too damped to count as a plasmon. The lowest zero that is sharp, or has little loss, is the plasmon at 15.87 eV.", "Up to 8 eV, the mean ε₂ of the transitions between bands has a local peak of 33 at 1.6 eV. It is already over 1 at 0.3 eV, the lowest energy that is looked at, so no onset is given. A clear window, in which it stays under 1 just above the plasmon, is looked for only where the plasmon lies under 5 eV.", "The absorption of a small sphere of it in water has no strong, clear peak between 0.5 and 5 eV, but rises to 64 μm² per μm³ by 5 eV. The sphere's plasmon needs ε₁ near −3.5 and a small ε₂.", "From 5.47 eV to 5.79 eV, ε₁ is negative for one polarisation and positive for another, and that is the widest of several such stretches. But to count as hyperbolic it has to be larger in size than ε₂ in both, and no such range is 0.05 eV wide. Within that stretch it comes nearest at 5.63 eV, where ε is −0.77 + 5.7i across c and 0.65 + 4.6i along c."]}, "run_times": {"this_property": ["r²SCAN single point with independent-particle optics (6 atoms, 588 k-points, 147-point k-mesh for the optics, 97 bands, k·p interpolation between the k-points): 43 s on 4 vCPUs (AMD EPYC)."]}}